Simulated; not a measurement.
{"subject": "Diffusion of one Au adatom on Ti(0001) under 1.5% of biaxial tension", "series": ["Adatoms on Ti(0001) under 1.5% of biaxial tension, in which the adatom changes", "Au adatoms on Ti(0001), under strain, in which the biaxial strain changes"], "substrate": "The cell has Ti₆₄ and one adatom, in 11.78 × 11.78 Å at 60°, and is 22.2 Å high. It was cut from the hcp crystal (a = 2.901 Å in PBEsol, and r²SCAN+rVV10's c/a of 1.580), with close-packed rows along x, and its lowest 32 atoms are held. In PBEsol the slab's moments of over 0.3 μB are all parallel. The clean slab was relaxed in each semilocal method, also from one random shake, which found nothing lower by over 0.02 eV. No other reconstruction was tried, whatever the real face does.", "method": {"PBEsol": "Plane-wave PAW in the DFT code, with a cutoff of 420 eV (the middle of a smooth one), 3 × 3 k-points centred on Γ, Gaussian smearing of 0.15 eV extrapolated to zero, and a dipole correction. Spin is collinear, with a free moment. Each site and saddle is converged to 0.03 eV/Å on DFT's own forces, and each saddle's DFT curvature along its path is negative or nearly zero, unless a doubt says otherwise. Forces had an SCF tolerance of 1e-6 eV an atom, which is looser than the default. Each energy had the default, and the program's search for lower electronic states. In a magnetic slab that search keeps the order of the slab's moments.", "r²SCAN+rVV10": "Converged in the same way at its own lattice constant (+0.9%), with a cutoff of 450 eV. Its points began at PBEsol's, and it had no search of its own for other sites or paths.", "RPBE": "Converged in the same way at its own lattice constant (+2.3%), with a cutoff of 420 eV. Its points began at PBEsol's, and it had no search of its own for other sites or paths.", "search": "The learned potential PET-MAD-S v1.6.0, corrected to this case's 25 PBEsol points, proposed the structures. From 6 unlike places it found 2 sites and traced 2 paths between sites, and 4 exchanges with one surface atom, of which DFT followed the lowest if it came within about 0.6 eV of the hops. Every energy here is DFT's, but which sites a saddle joins, and the stability of each point in other directions, rest on that corrected potential. An exchange that DFT didn't follow can still end far below the adatom's lowest site.", "left_out": "The energies have no zero-point or thermal part, and no spin–orbit coupling. The cell is neutral, and the surface has no defects but those named."}, "known_errors": ["No measurement on a strained, capped, alloyed or partly covered metal was compared. Against 87 measured barriers on flat faces, mostly of metals, r²SCAN+rVV10's median error is 26% (0.08 eV), more often too high than too low, which misses our mark of 20%. Between cases that share an adatom or a substrate and differ by over 0.1 eV, it has the right order in 169 of 186 pairs, with a mean error of 47% of the mean difference. The measurements have errors too, and those of different laboratories sometimes differ severalfold. On the 67 that all three have, the median errors are 25% in r²SCAN+rVV10, 26% in PBEsol and 19% in RPBE.", "Against 26 measured adsorption energies of metal atoms, nearly all on metals, r²SCAN+rVV10's median error is 26% (0.53 eV; always guessing the measured median gives 15%), and it binds too strongly in 21. That misses our mark of 10%.", "A harder search from other starts, begun on another potential, was made for 24 random cases of this sort. It changed none of 31 barriers by over 0.03 eV, and 2 more had a value in only one of the searches. Rearranged structures are only met by chance, and it met one over 0.1 eV below the usual search's lowest in 1 of those cases. In one its lowest site was 1.6 eV (20%) higher.", "In 15 random cases on flat metals, two more layers with a finer k-mesh and more vacuum changed barriers by a mean of 0.01 eV (2% of their mean size) and at most 0.03 eV, and adsorption energies by a mean of 0.04 eV (1% or less of their mean size) and at most 0.14 eV. In 1 case the larger cell gave no barrier. In one more the two cells' lowest sites were unlike structures, 2.8 eV apart.", "In 11 random cases on flat metals, a wider cell changed barriers by a mean of 0.01 eV (3% of their mean size) and at most 0.07 eV, and adsorption energies by a mean of 0.04 eV (1% of their mean size) and at most 0.11 eV. In one more the two cells' lowest sites were unlike structures, 1.1 eV apart."], "meanings": "An adsorption energy is from the clean slab and the free atom, and is negative where the atom binds. A barrier for hopping is the highest saddle on the lowest route that was found from the adatom's lowest site to a copy of it, less that site's energy. A structure counts as rearranged, and not as a site, if an atom of the slab has left its place, or if the adatom lies over 2 Å below where it would touch the slab from above (by covalent radii).", "energies_eV": {"barrier for hopping, in the easiest direction": {"PBEsol": 0.111, "r²SCAN+rVV10": 0.114, "RPBE": 0.108}, "adsorption energy": {"PBEsol": -4.688, "r²SCAN+rVV10": -4.436, "RPBE": -3.641}}, "agreement_between_methods": ["The barrier for hopping spans 0.006 eV among these 3 methods, or 5% of their mean size.", "The adsorption energy spans 1.047 eV among these 3 methods, or 25% of their mean size.", "They agree on the sign of each energy that more than one of them gives."], "rates_per_second": {"about": "At 25, 100, 250 and 400 °C, for crossing one copy of that saddle from the site that its barrier counts from, by transition-state theory with no tunnelling or recrossing. Every method takes PBEsol's prefactors, which treat the adatom alone, on a held slab, as a quantum harmonic oscillator. The prefactors haven't been checked against measurements, and an error of 0.1 eV in a barrier changes a rate 49-fold at 25 °C and 5.6-fold at 400 °C.", "hopping, in the easiest direction": {"prefactor": "1.6e12, 1.6e12, 1.6e12, 1.6e12 (from vibrations of 1.6, 1.7 and 3.3 THz at the site, and 1.7 and 3.3 THz across the saddle)", "note": "The barrier is under 3 kT from 250 °C in PBEsol, r²SCAN+rVV10 and RPBE. The motion is then no longer by separate hops, and the rate is only a scale.", "PBEsol": "2.2e10, 5.1e10, 1.4e11, 2.4e11", "r²SCAN+rVV10": "1.9e10, 4.7e10, 1.3e11, 2.3e11", "RPBE": "2.4e10, 5.6e10, 1.5e11, 2.5e11", "fastest_over_slowest": "1.3, 1.2, 1.1, 1.1"}}, "routes_in_PBEsol": {"barrier for hopping, in the easiest direction": "Routes of this height span the whole plane. On the corrected potential one of them has 1 move, of 2.9 Å, and advances by (1.5, -2.5) Å."}, "sites_and_saddles_in_PBEsol": {"lowest site": {"place": "an fcc hollow (above no atom of the second layer)", "nearest_neighbours_A": "3 Ti at 2.60", "height_over_the_clean_slab's_outermost_atom_A": 1.9, "most_displaced_atom_of_the_slab": "Ti, by 0.08 Å", "adatom's_Hirshfeld_moment_muB_along_the_top_layer's": 0.01, "change_in_the_work_function_eV": -0.04, "atoms_around_the_adatom_A": "Au 0.00 0.00 0.00; Ti 1.52 0.87 -1.92; Ti -1.53 0.87 -1.92; Ti 0.00 -1.77 -1.91; Ti -0.01 3.38 -1.84; Ti 2.93 -1.70 -1.84; Ti -2.93 -1.70 -1.84"}, "saddle of the hop": {"energy_over_the_lowest_site_eV": 0.111, "place": "0.2 Å from an hcp hollow (above an atom of the second layer)", "nearest_neighbours_A": "2 Ti at 2.59, 1 Ti at 2.66", "height_over_the_clean_slab's_outermost_atom_A": 1.93, "most_displaced_atom_of_the_slab": "Ti, by 0.09 Å", "adatom's_Hirshfeld_moment_muB_along_the_top_layer's": 0.01, "change_in_the_work_function_eV": -0.02, "adatom's_rough_share_of_the_motion_along_the_path": 0.63, "atoms_around_the_adatom_A": "Au 0.00 0.00 0.00; Ti 1.36 -0.99 -1.97; Ti -0.18 1.68 -1.97; Ti -1.63 -0.94 -1.89; Ti 2.77 1.60 -1.86; Ti -0.16 -3.51 -1.89; Ti -3.12 1.62 -1.89; Ti -0.17 -0.10 -4.06"}}, "clean_surface": {"work_function_eV": {"PBEsol": 4.42, "r²SCAN+rVV10": 4.02, "RPBE": 3.94}, "top_layer's_d_band_centre_from_the_Fermi_level_eV": {"PBEsol": {"Ti": 1.02}}, "largest_Hirshfeld_moment_of_an_atom_muB": {"PBEsol": 0.86, "r²SCAN+rVV10": 1.74, "RPBE": 1.25}}, "free_atom": {"moment_muB": {"PBEsol": 1.0, "r²SCAN+rVV10": 1.0, "RPBE": 1.0}}, "run_times": ["r²SCAN+rVV10 relaxation of a bulk metal in the DFT code (2 atoms): 12 s on 8 vCPUs (AMD EPYC).", "r²SCAN+rVV10 relaxation of a clean slab (64 atoms): 1,852 s on 16 vCPUs (AMD EPYC).", "PBEsol relaxation of a bulk metal in the DFT code (2 atoms): 9 s on 8 vCPUs (AMD EPYC).", "PBEsol relaxation of a clean slab, 2 runs (64 atoms): 82 to 551 s each on 16 vCPUs (Intel Xeon).", "search for sites and paths on the learned potential PET-MAD-S v1.6.0 (65 atoms): 316 s on 8 vCPUs (AMD EPYC).", "PBEsol single points that steer the search in the DFT code, 3 runs (65 atoms): 13 to 25 s each on one H100.", "search for sites and paths on the learned potential PET-MAD-S v1.6.0, corrected to the DFT points so far, 3 runs (65 atoms): 98 to 347 s each on 8 vCPUs (AMD EPYC, Intel Xeon).", "PBEsol points that settle a minimum, and its search for lower states, in the DFT code (65 atoms): 109 s on one H100.", "PBEsol points that settle a saddle, and its search for lower states, in the DFT code, 2 runs (65 atoms): 51 to 124 s each on one H100.", "PBEsol single point of a clean slab, with the search for lower states, in the DFT code (64 atoms): 774 s on 16 vCPUs (Intel Xeon).", "PBEsol states of a free atom in the DFT code (1 atoms): 10 s on 8 vCPUs (AMD EPYC).", "PBEsol single points for the adatom's vibrations in the DFT code, 2 runs (65 atoms): 26 to 35 s each on one H100.", "r²SCAN+rVV10 single point of a clean slab, with the search for lower states, in the DFT code (64 atoms): 624 s on 16 vCPUs (Intel Xeon 6975P-C).", "r²SCAN+rVV10 states of a free atom in the DFT code (1 atoms): 21 s on 8 vCPUs (AMD EPYC).", "r²SCAN+rVV10 points that settle a minimum, and its search for lower states, in the DFT code (65 atoms): 52 s on one H100.", "r²SCAN+rVV10 points that settle a saddle, and its search for lower states, in the DFT code (65 atoms): 89 s on one H100.", "RPBE relaxation of a bulk metal in the DFT code (2 atoms): 9 s on 8 vCPUs (AMD EPYC).", "RPBE relaxation of a clean slab, 2 runs (64 atoms): 195 to 760 s each on 16 vCPUs (Intel Xeon, Intel Xeon Platinum 8488C).", "RPBE single point of a clean slab, with the search for lower states, in the DFT code (64 atoms): 773 s on 16 vCPUs (AMD EPYC).", "RPBE states of a free atom in the DFT code (1 atoms): 9 s on 8 vCPUs (AMD EPYC).", "RPBE points that settle a minimum, and its search for lower states, in the DFT code (65 atoms): 51 s on one H100.", "RPBE points that settle a saddle, and its search for lower states, in the DFT code (65 atoms): 48 s on one H100."]}